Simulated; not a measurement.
{"formula": "YPS", "space_group": "Pnma", "property": "point defect", "of": {"defect": "Cl on S's site", "site": ["S", "4c", 0.4867, 0.25, 0.6888]}, "method": {"name": "DD-RSH-CAM supercell at one k-point, with the atoms held where r²SCAN left them after a search in PBEsol, and corrected for its size", "program": "VASP 6.6.1, with our DFT code for the band gap and the permittivities, and pydefect 0.10.1 for the correction", "known_error": "Seventeen donors' levels were 0.19 eV from measured ones on average, but the six deeper than 0.1 eV were 0.4 off and the worst 1.7."}, "notes": ["Those differ slightly, which adds to the error of any difference between the runs, and can by itself fail a check.", "Only the nearest neighbours are listed, so longer bonds may be left out.", "A shallow level's depth isn't the hybrid's own, since the model takes its mass and permittivity from the study in r²SCAN."], "caution": "Some of these results are doubtful; see the notes after them.", "structure": {"cell": {"a": 5.378, "b": 5.335, "c": 16.744}, "sites": [["Y", "4c", 0.0124, 0.25, 0.147], ["Y", "4c", 0.4855, 0.25, 0.8619], ["P", "8d", 0.2043, 0.5386, 0.9972], ["S", "4c", 0.0089, 0.25, 0.3162], ["S", "4c", 0.4867, 0.25, 0.6888]], "relaxed_in": "r²SCAN", "starting_structure": "a calculated one from the Materials Project"}, "values": {"host_band_gap_eV": 0.87, "stable_charges": [1, 0], "transition_levels": [{"charges": "+1/0", "above_valence_band_eV": 0.85, "below_conduction_band_eV": 0.01, "kind": "shallow donor"}]}, "ground_state": {"method": "r²SCAN", "program": "our DFT code", "energy_above_hull_meV_per_atom": 0, "magnetic_order": "none"}, "notes_on_the_results": {"notes": ["Charges from +1 to −1 were calculated, in a supercell of 96 atoms whose images lie 10.8 Å apart. There, at one mean-value k-point, away from Γ, VASP relaxed twelve defect structures with PBEsol, and then, with r²SCAN, the best at each charge that the defect held. A relaxation stops, often at its first step in the second functional, once it is predicted to gain under 4 meV more in the first or 8 meV in the second, and that gain is counted. One that runs out of steps may have up to 50 meV left. The size correction (after Kumagai and Oba) uses a static permittivity of 15.5 to 19.5 by axis, from our DFT code's perturbation theory with r²SCAN. That functional gives this crystal a direct gap of only 0.55 eV, so the permittivity is a rough one, from a coarse k-mesh that avoids the points of high symmetry. Of two sites it is on the one that is lowest at a charge of +1, by 0.06 eV in PBEsol. Its other charges were started only there, and on another site its levels may differ.", "VASP then ran DD-RSH-CAM on two of the defect's structures and on the perfect cell, with the atoms held. Those are the states that were stable in r²SCAN or might become so, and the hybrid hasn't tested any other charge. The valence-band top is the perfect cell's highest level, moved by r²SCAN's step from its k-point to the true top, and the gap of 0.9 eV is DD-RSH-CAM's by our DFT code. DD-RSH-CAM's share of exact exchange falls from 100% at short range to 9% at long range, which is the inverse of the crystal's electronic permittivity, and is half way between at 0.4 Å.", "As the Fermi level rises through the gap, the defect's charge goes from +1 to 0. (+1/0) is shallow: no deeper state of its electron was found, and a hydrogen-like model with a calculated band mass of 0.34 free-electron masses binds it by roughly 0.015 eV. No negative state was found to be stable in the gap.", "Counting from the valence-band top, the study from r²SCAN's energies, in HSE06's gap of 0.9 eV, has (+1/0) shallow, about 0.015 eV from the conduction-band bottom by a hydrogen-like model.", "At a charge of +1, it has 5 Y at 2.83 to 3.06 Å and 4 S at 3.36 to 3.39 Å, where S had 5 Y at 2.76 to 2.90 Å and 4 S at 3.38 to 3.42 Å.", "In DD-RSH-CAM some of the charge is in a band at a charge of 0, so that state is left out.", "At a charge of −1 the extra electrons spread widely from each of the search's usual starting structures that settled in PBEsol, whose conduction band lies too low. So four distorted starting structures were relaxed again at a k-point where that band lies 0.31 eV higher. The lowest structure that kept those electrons localised was relaxed in r²SCAN at the usual k-point, and kept them there too.", "These further numbers aren't settled. A state at a charge of 0 isn't counted, since some of the charge is in a band. If it is counted, then by DD-RSH-CAM's own states, at +1 and 0, (+1/0) lies 0.33 eV inside the conduction band. The energy of so spread an electron depends on the cell. At its one k-point, the perfect crystal's lowest empty level lies 0.64 eV above the conduction-band bottom, and the electron gains up to 0.14 eV by exchange with itself.", "The remaining notes are on the crystal's structure and ground state.", "At its size, the gap in r²SCAN is typically 20 to 40% too narrow, by our tests, and can be under half the real one."]}, "run_times": {"this_property": ["Our DFT code, r²SCAN DFPT permittivity and Born charges with their ground state (24 atoms, 100 k-points, 243-point k-mesh for the density and further k-points of its own for the field's response): 5.3 min on 16 vCPUs (AMD EPYC).", "Our DFT code, RPA@r²SCAN dielectric matrix at one q-point with its ground state (24 atoms, 2 k-points, 2,004 empty bands, 150 eV screening cutoff): 63 s on 16 vCPUs (AMD EPYC).", "Our DFT code, DD-RSH-CAM single point (24 atoms, 36 k-points): 2.5 min on 32 vCPUs (AMD EPYC).", "Our DFT code, DD-RSH-CAM's screened stand-in single point with band energies (24 atoms, 36 k-points, bands at 3 k-points): 3.7 min on 32 vCPUs (Intel Xeon).", "Our DFT code, r²SCAN single point (24 atoms, 18 k-points): 8 s on 4 vCPUs (AMD EPYC 9R45).", "Our DFT code, HSE06 single point with band energies (24 atoms, 36 k-points, bands at 3 k-points): 4.9 min on 32 vCPUs (Intel Xeon).", "Our DFT code, r²SCAN single point with band energies (24 atoms, 36 k-points, bands at 4 k-points): 21 s on 4 vCPUs (Intel Xeon).", "Our DFT code, r²SCAN DFPT permittivity and Born charges with their ground state (24 atoms, 18 k-points): 3.3 min on 16 vCPUs (Intel Xeon).", "Our DFT code, r²SCAN DFPT Γ-point phonons with their ground state (24 atoms, 18 k-points): 28 min on 16 vCPUs (Intel Xeon).", "pydefect, finite-size charge corrections, 19 runs: 2 to 5 s each on 4 vCPUs (AMD EPYC), summing to 60 s.", "Its runs, timed or not, include those on the perfect crystal, and the semilocal search for the defect's structures."]}}